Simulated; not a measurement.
{"formula": "C4H10HgS2", "space_group": "C2/c", "property": "spin–orbit splittings at the band edges", "method": {"name": "r²SCAN with spin–orbit coupling", "program": "dft", "known_error": "In our tests on 11 semiconductors with no atom heavier than tellurium, r²SCAN's split-off energies were typically 5% under the measured ones (in Carrier and Wei, arXiv:cond-mat/0403409), while its gaps are usually too narrow, and its spin splittings have had only one test against measurement (Sakano et al., arXiv:1205.3005)."}, "notes": ["The bands, and so the gap, were made self-consistent with spin–orbit coupling, with no atom moved.", "The crystal has an inversion, which with time reversal keeps every level twofold, so no band's spins are split.", "Coordinates of k are in the reciprocal axes of the conventional cell.", "The remaining notes are on the crystal's structure and ground state.", "In a crystal of molecules, the gap in r²SCAN+rVV10 was typically 35 to 45% narrower than by G₀W₀ in our tests."], "structure": {"cell": {"a": 7.278, "b": 4.241, "c": 23.1, "beta": 94.86}, "sites": [["Hg", "4e", 0, 0.1673, 0.25], ["C", "8f", 0.1087, 0.0467, 0.6187], ["C", "8f", 0.2001, 0.0337, 0.0639], ["H", "8f", 0.0349, 0.0295, 0.3848], ["H", "8f", 0.1113, 0.3003, 0.6271], ["H", "8f", 0.1325, 0.0941, 0.5269], ["H", "8f", 0.154, 0.469, 0.4324], ["H", "8f", 0.191, 0.2859, 0.0543], ["S", "8f", 0.227, 0.1475, 0.1822]], "relaxed_in": "r²SCAN+rVV10", "starting_structure": "a measured one from the Crystallography Open Database"}, "values": {"r²SCAN_gap_without_the_coupling_eV": 3.15, "r²SCAN_gap_with_the_coupling_eV": 3.16, "valence_top_at": "zone-boundary point k = (0.5, 0.5, 0)", "conduction_bottom_at": "Γ", "valence_spin_splitting_meV": 0, "valence_spin_splitting_coefficient_α_eV_Å": 0, "conduction_spin_splitting_meV": 0, "conduction_spin_splitting_coefficient_α_eV_Å": 0}, "ground_state": {"method": "r²SCAN+rVV10", "program": "dft", "energy_above_hull_meV_per_atom": 56, "magnetic_order": "none"}, "notes_on_the_results": {"notes": ["Without the coupling, neither edge is a threefold level that lies clear of the other bands, so no split-off energy is given.", "The remaining notes are on the crystal's structure and ground state.", "Its volume ends 9% smaller and its cell's b ends 10% shorter than in the measured structure from which it began. The calculation leaves out thermal and zero-point expansion."]}, "run_times": {"this_property": ["r²SCAN single point (34 atoms, 32 k-points): 10 s on 4 vCPUs (AMD EPYC).", "r²SCAN single point (34 atoms, 120 k-points): 8 s on 16 vCPUs (AMD EPYC).", "r²SCAN single point with band energies, 2 runs (34 atoms, 32 k-points): 8 s (bands at 69 k-points) and 8 s (bands at 26 k-points) on 16 vCPUs (AMD EPYC).", "r²SCAN+SOC single point with band energies (34 atoms, 32 k-points, with a search for the band edges over many further k-points): 10 s on 16 vCPUs (AMD EPYC).", "Together these used 9.7 vCPU-minutes."]}}